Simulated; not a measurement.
{"film": "amorphous In–Ga oxide (In:Ga = 2:1)", "defect": "an oxygen vacancy", "method": "Plane-wave PAW DFT in VASP 6.6.1, with the potentials In_d, Ga_d_GW, Zn, O and H, at 450 eV, in a periodic amorphous cell of about 72 metal atoms, made self-consistent at the one k-point (¼, ¼, ¼). Each run begins with a rough one in PBEsol, which in a charged cell gives a BRMIX warning, as it starts from neutral atoms. Every run is a single point at a structure that r²SCAN relaxed in our DFT code, in a cell that a learned potential had quenched. A defect's structure is a minimum from a search about one site. It needn't be the lowest there, nor its charge the stable one. The cell has one defect for about 100 O, and a uniform background cancels any charge. Its O are matched to the perfect film's by the least movement, which also names any vacant site, and a distance from the defect is from the nearest of that site and its H. r²SCAN and LAK are meta-GGAs, and HSE06 is a screened hybrid. A hyperfine coupling, as ESR or ENDOR sees it, is between the cell's one unpaired electron and a nucleus, with the atoms at rest, scalar relativity and no spin–orbit coupling. It has an isotropic (Fermi contact) part and a dipolar one, and its principal values include both. The core's polarisation is included for O, and left out for the metals. The nuclear g-factors are 5.586 for ¹H, −0.758 for ¹⁷O, 1.231 for ¹¹⁵In, 1.344 for ⁶⁹Ga and 0.350 for ⁶⁷Zn, from PySCF's table. An atom's spin is that within its own sphere, so the atoms' spins add up to less than one, and H's small sphere holds only about 37% of a neutral H atom's. The spread is the share of the atoms over which the spin lies, by the participation ratio of their spins' sizes. The pattern's standard deviation is that in field of all the ESR lines together, resolved splittings included, from the couplings of all the cell's In, Ga and H, taken as those isotopes, over all directions, at a g of 2 and in a much greater field. It isn't one line's width, and where one nucleus gives most of it, ESR may see separate lines. In, Ga and Zn count as bonded to O within 2.65, 2.35 and 2.5 Å, and to H within 2.45, 2.2 and 2.25, and H to O within 1.3.", "film's_making": "The film is modelled by 8 cubic, periodic and stoichiometric cells of 180 atoms, with no surface and no hydrogen of their own. A learned potential cooled each from a melt, at 10 K/ps from 1,900 to 700 K, at no pressure. r²SCAN relaxed the cells to zero pressure, though a cube keeps a shear stress of about 1 GPa, and aged them: it put a vacancy (neutral, and +2) or a proton at each O, or a hydride beside each metal atom, relaxed, undid that and relaxed again, and kept any form that was over 0.04 eV lower with no O–O or metal–metal bond. A wider search can still find lower ones. A sputtered or ALD film isn't made so, and its structure may differ.", "known_errors": "Such a form is almost never the stable one, and many sites have none. Of about 2,100, 99% lay over the mean of the two neighbouring charges in HSE06, and a neutral H atom by 1.7 to 3.2 eV. In eight small radicals in r²SCAN, each element's largest principal values were on average within 3% of those of PySCF with all electrons. In another, whose spin lies in a p orbital of O, r²SCAN's isotropic part there was 50% too large, and HSE06's 4%. At a Zn with spin in its d shell, the core's term that is left out can exceed the isotropic coupling. In six defects' cells in r²SCAN, four k-points moved the largest isotropic coupling by at most 3%, though in three the gap closed, so a larger cell, which wasn't tried, might not hold the electron so. LAK's and HSE06's values are at r²SCAN's structure, and would differ at their own. No second code has repeated a film.", "lab_check": "Against the largest principal values at ten nuclei, of interstitial Zn in ZnSe, H in CaF₂, muonium in MgO and the radicals ZnH, GaO and InO, HSE06's median miss was 5%, with eight within 30%, which passes our bars of 15% and three quarters. r²SCAN's was 5%, and LAK's 6%. But the only Ga and In among them, in GaO and InO, were 46 and 68% too small in HSE06, 30 and 44% in r²SCAN, and 10 and 12% in LAK. We found no measured coupling of a vacancy, or in a film.", "series": "Hyperfine couplings: oxygen vacancies in amorphous In–Ga oxide (In:Ga = 2:1)", "cell": {"name": "cell 1, site 125", "atoms_with_no_defect": "In48 Ga24 O108", "side_Å": 13.25, "film's_density_g/cm³": 6.44}, "charge": "+1", "metals_about_the_vacant_site_in_the_perfect_film": "InGa2", "atoms_within_4_Å_of_the_defect_or_described_below,_by_their_numbers_in_this_cell,_xyz_in_Å": "the vacant site: 0.00 0.00 0.00; Ga 67: 0.89 0.54 1.86; O 123: -0.94 -0.62 -1.89; Ga 54: 0.33 -1.94 -1.57; In 45: -0.51 1.44 -2.11; O 98: 0.94 -2.64 -0.01; O 178: -0.41 2.73 -0.56; O 162: 2.40 -0.54 1.73; O 173: -2.71 1.44 -0.88; O 145: -1.09 2.48 1.92; Ga 57: 2.51 -2.09 0.74; In 21: -3.31 -0.49 -0.11; O 168: 1.81 -1.22 -2.56; Ga 66: -2.08 2.62 0.40; O 93: 0.00 0.12 3.46; O 74: 1.68 2.14 2.20; O 118: -2.58 -2.42 0.01; Ga 62: 2.61 0.55 -2.38; O 114: 2.68 2.01 -1.27; O 141: -3.19 0.66 1.78; O 177: 1.30 1.15 -3.59; In 20: 3.95 -0.30 3.19; In 27: 1.04 1.28 5.02", "about_this_form": ["In r²SCAN this form's highest filled level lies over the conduction edge or within 0.6 eV of it, so in a larger cell the band may take its electrons.", "The perfect film here is a lower form of the cell, to which the search for this defect led."], "electrons": "one more than O²⁻, OH⁻, H⁻ and H₂ need", "spin's_spread": {"r²SCAN": 0.04, "LAK": 0.037, "HSE06": 0.032}, "atom_with_the_most_spin_in_its_sphere": {"r²SCAN": "Ga 67", "LAK": "Ga 67", "HSE06": "Ga 67"}, "nuclei,_which_are_any_H_and_the_atoms_with_the_most_spin_or_contact_density": [{"nucleus": "⁶⁹Ga of atom 67", "neighbours": "O at 1.82, 1.86 and 1.88 Å; nearest metal In at 3.25 Å", "from_the_defect_Å": 2.13, "in_the_perfect_film": "O at 1.83, 1.86, 1.87 and 1.92 Å; nearest metal Ga at 3.22 Å", "moved_from_there_Å": 0.29, "spin_in_s,_p_and_d": {"r²SCAN": "0.114 0.096 0.000", "LAK": "0.122 0.098 -0.001", "HSE06": "0.121 0.099 0.003"}, "isotropic_coupling_MHz": {"r²SCAN": 2232, "LAK": 2418, "HSE06": 2347}, "principal_values_MHz": {"r²SCAN": [2173, 2174, 2349], "LAK": [2352, 2353, 2549], "HSE06": [2285, 2286, 2471]}}, {"nucleus": "¹⁷O of atom 74", "neighbours_(and_how_many_O_each_metal_has)": "Ga at 1.82 Å (3 O), In at 2.12 Å (5 O), In at 2.21 Å (6 O)", "from_the_defect_Å": 3.5, "in_the_perfect_film": "Ga at 1.83 Å (4 O), In at 2.10 Å (5 O), In at 2.21 Å (6 O)", "moved_from_there_Å": 0.28, "spin_in_s,_p_and_d": {"r²SCAN": "0.003 0.037 0.000", "LAK": "0.003 0.041 0.000", "HSE06": "0.004 0.038 0.000"}, "isotropic_coupling_MHz": {"r²SCAN": -29.1, "LAK": -31.0, "HSE06": -32.6}, "principal_values_MHz": {"r²SCAN": [-21.3, -21.8, -44.3], "LAK": [-22.8, -23.5, -46.6], "HSE06": [-24.4, -24.9, -48.5]}}, {"nucleus": "¹⁷O of atom 162", "neighbours_(and_how_many_O_each_metal_has)": "Ga at 1.85 Å (4 O), Ga at 1.86 Å (3 O), In at 2.14 Å (5 O)", "from_the_defect_Å": 3.01, "in_the_perfect_film": "Ga at 1.84 Å (4 O), Ga at 1.87 Å (4 O), In at 2.12 Å (5 O)", "moved_from_there_Å": 0.07, "spin_in_s,_p_and_d": {"r²SCAN": "0.008 0.027 0.000", "LAK": "0.008 0.034 0.000", "HSE06": "0.009 0.027 0.000"}, "isotropic_coupling_MHz": {"r²SCAN": -71.4, "LAK": -74.1, "HSE06": -78.2}, "principal_values_MHz": {"r²SCAN": [-65.5, -65.9, -82.8], "LAK": [-67.7, -67.9, -86.8], "HSE06": [-71.8, -72.4, -90.3]}}, {"nucleus": "¹¹⁵In of atom 20", "neighbours": "O at 2.04, 2.06, 2.14, 2.28 and 2.30 Å; nearest metal Ga at 3.29 Å", "from_the_defect_Å": 5.08, "in_the_perfect_film": "O at 2.05, 2.06, 2.12, 2.27 and 2.33 Å; nearest metal Ga at 3.31 Å", "moved_from_there_Å": 0.08, "spin_in_s,_p_and_d": {"r²SCAN": "0.008 0.003 0.001", "LAK": "0.008 0.003 0.001", "HSE06": "0.009 0.003 0.001"}, "isotropic_coupling_MHz": {"r²SCAN": 259, "LAK": 223, "HSE06": 254}, "principal_values_MHz": {"r²SCAN": [255, 256, 265], "LAK": [219, 220, 231], "HSE06": [250, 250, 261]}}, {"nucleus": "¹¹⁵In of atom 27", "neighbours": "O at 2.02, 2.10, 2.11, 2.20 and 2.27 Å; nearest metal Ga at 3.17 Å", "from_the_defect_Å": 5.28, "in_the_perfect_film": "O at 2.01, 2.08, 2.08, 2.25 and 2.32 Å; nearest metal Ga at 3.18 Å", "moved_from_there_Å": 0.13, "spin_in_s,_p_and_d": {"r²SCAN": "0.008 0.002 0.000", "LAK": "0.007 0.002 0.000", "HSE06": "0.008 0.002 0.000"}, "isotropic_coupling_MHz": {"r²SCAN": 241, "LAK": 204, "HSE06": 229}, "principal_values_MHz": {"r²SCAN": [238, 238, 246], "LAK": [201, 201, 210], "HSE06": [227, 227, 235]}}, {"nucleus": "¹¹⁵In of atom 45", "neighbours": "O at 2.02, 2.03, 2.11, 2.36 and 2.51 Å; nearest metal Ga at 3.18 Å", "from_the_defect_Å": 2.6, "in_the_perfect_film": "O at 2.06, 2.12, 2.13, 2.27, 2.45 and 2.50 Å; nearest metal Ga at 3.08 Å", "moved_from_there_Å": 0.34, "spin_in_s,_p_and_d": {"r²SCAN": "0.006 0.001 0.000", "LAK": "0.005 0.001 0.000", "HSE06": "0.007 0.002 0.001"}, "isotropic_coupling_MHz": {"r²SCAN": 194, "LAK": 159, "HSE06": 193}, "principal_values_MHz": {"r²SCAN": [192, 192, 198], "LAK": [157, 158, 163], "HSE06": [190, 191, 198]}}], "ESR_pattern's_standard_deviation_mT": {"whole": {"r²SCAN": 103.5, "LAK": 105.6, "HSE06": 105.7}, "without_the_nucleus_that_adds_most": {"r²SCAN": 52.5, "LAK": 42.5, "HSE06": 48.8}}, "run_times": ["r²SCAN single point with spin, and hyperfine couplings, in VASP (179 atoms): 2,707 s on 16 vCPUs (AMD EPYC).", "LAK single point with spin, and hyperfine couplings, in VASP (179 atoms): 3,972 s on 16 vCPUs (AMD EPYC).", "HSE06 single point with spin, and hyperfine couplings, in VASP (179 atoms): 2,686 s on 32 vCPUs (Intel Xeon)."]}